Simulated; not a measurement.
{"step": "H in a bond of the channel → H on the interface's O, in a cell of charge +1", "site": "one of the stack's own O atoms", "place": "0.9 Å into the amorphous SiO₂ from interface 1, the Si face, (0001), of 4H-SiC under SiO₂", "stack": "SiO₂ on the polar faces of 4H-SiC", "series": ["a proton that crosses the interface in a stack of SiO₂ on the polar faces of 4H-SiC"], "model": "The clean cell has 282 atoms and is 11.1 × 11.1 Å in the plane. It repeats 15 Å of 4H-SiC and 11 Å of amorphous SiO₂, with no vacuum. In the plane the 4H-SiC has r²SCAN's lattice constant (a = 3.078 Å). The film is one small, fully bonded network of about 2.2 g/cm³, which stands in for the glass. Interface 1 has 11 Si–O bonds to the film, with one C adatom on three Si. Interface 2 has eight C–Si and three C–O bonds to the film. The cell is one of 48 networks that were annealed by switching bonds under a model of springs, with eight H atoms on chosen sorts of site. The learned potential PET-MAD relaxed the lowest, and r²SCAN chose among eight for a low energy, a clean gap, a small field in the channel and a usual density. The cell was aged until 47 anneals and pushes with PET-MAD proposed nothing that r²SCAN put 0.01 eV lower. r²SCAN then relaxed its atoms and its period. A real interface has many local structures, and this is only one.", "method": "Plane-wave PAW DFT in our DFT code, with waves that fade out about a cutoff of 510 eV and end at 561, the one k-point (¼, ¼, ¼) and 0.01 eV of Gaussian smearing. A model of springs sketched routes for this step, with its possible partners and the sides from which they meet. A learned potential followed those, and proposed 3 routes. The meta-GGA r²SCAN took a single point at each one's top, and relaxed the ends of each, with all atoms free in a fixed lattice. It ran a climbing-image nudged elastic band of five inner images on 2 of them, and the one with about the lowest top is given, with a preference for the named bonds and for low ends. The screened hybrid HSE06 then relaxed that route's ends and band again. The values in the double range-separated hybrid HISS are single points on HSE06's structures. A charge's periodic images are removed by this study's own solution of Komsa and Pasquarello's model for layered dielectrics. A band edge is the bulk's in the same functional, lined up by the potential in its layer. Every functional's start, top and end were solved with a search for lower electronic states. This is one step at one site of one model, and another mechanism can be lower. The energies have no vibrations, tunnelling or temperature.", "known_errors": "Against 10 measured activation energies of H₂'s reaction with dangling bonds and of the H's loss, with zero-point terms, HSE06 was 0.35 eV off on average (16% of their size). That missed our marks, but beat predicting no change between like cases. The others' mean misses were: HISS 0.36 eV (17%), r²SCAN 0.39 eV (18%). At the Si and Ge of a channel, its barriers counted from H₂ in the gas were on average 0.33 eV too low (21%), and its energies to free an H atom 0.48 eV too high (18%). Some of the measured barriers count from H₂ dissolved in the oxide, which could move that first error by 0.1 eV (6%) either way. Those are all in Si, SiGe, SiC or SiO₂, and no other material's, passivant's or step's energy was checked. In 162 cases drawn at random, a wider search from another seed found a top over 0.1 eV lower in r²SCAN for 11, by up to 1.05 eV (65% of its barrier). In 124 cases, VASP's r²SCAN barrier on the same structures differed by 0.01 eV on average (0.9%).", "conventions": "The reaction energy is the end's less the start's. Each is this route's own local minimum, with the reactants or the products side by side, and their lowest form can lie well under it. Atoms keep their numbers in the clean stack, but for added ones and the site's own H, which follow those, and z runs across the layers. Each near atom is given in one periodic image, so a bond may cross the cell's edge. An IAO charge is an atom's charge in our DFT code's intrinsic atomic orbitals. This thin cell's gap is wider than the bulk's, so it can hold a carrier on atoms that it would leave in a thick layer.", "bonds_in_HSE06": {"broken": ["C163–H283", "Si176–H283"], "formed": ["C163–Si176", "O222–H283"]}, "barrier_eV": {"HSE06": 0.58, "HISS": 0.71, "r²SCAN": 0.63}, "reverse_barrier_eV": {"HSE06": 1.58, "HISS": 1.71, "r²SCAN": 1.55}, "reaction_energy_eV": {"HSE06": -1.0, "HISS": -1.0, "r²SCAN": -0.93}, "agreement_of_the_functionals": {"spread_of_the_barrier": "0.13 eV, or 22% of HSE06's barrier", "all_give_the_reaction_energy_one_sign": true}, "paths": {"HSE06": {"distance_along_it_angstrom": [0.0, 0.9, 1.45, 1.96, 2.48, 3.01, 3.62], "uncorrected_energy_eV": [0.0, 0.57, -0.2, -0.62, -0.89, -1.01, -1.04], "lengths_angstrom": {"C163–Si176": [2.3, 1.96, 1.96, 1.94, 1.93, 1.93, 1.93], "C163–H283": [1.14, 1.38, 1.99, 2.46, 2.88, 3.22, 3.54], "Si176–H283": [1.74, 2.28, 2.52, 2.78, 3.15, 3.55, 4.03], "Si177–H283": [2.15, 1.78, 2.01, 2.21, 2.33, 2.39, 2.44], "O222–H283": [2.3, 1.31, 0.99, 0.97, 0.97, 0.97, 0.98]}}, "r²SCAN": {"distance_along_it_angstrom": [0.0, 0.49, 1.05, 1.68, 2.44, 3.12, 3.76], "uncorrected_energy_eV": [0.0, 0.1, 0.62, -0.21, -0.74, -0.93, -0.97], "lengths_angstrom": {"C163–Si176": [2.38, 2.07, 1.97, 1.95, 1.94, 1.93, 1.93], "C163–H283": [1.14, 1.12, 1.4, 2.1, 2.77, 3.23, 3.56], "Si176–H283": [1.72, 1.92, 2.28, 2.57, 3.03, 3.55, 4.04], "Si177–H283": [2.17, 1.94, 1.78, 2.07, 2.31, 2.4, 2.45], "O222–H283": [2.37, 1.97, 1.31, 0.99, 0.98, 0.98, 0.98]}}}, "hydrogen's_vibrations_in_r²SCAN": {"moving_atoms_with_all_others_held": ["H283"], "harmonic_modes_per_cm": {"start": [592, 1260, 2429], "top": ["1282i", 1044, 1539], "end": [368, 1136, 3313]}, "zero_point_energy_to_add_eV": {"barrier": {"H": -0.105, "D": -0.075}, "reverse_barrier": {"H": -0.139, "D": -0.098}, "reaction_energy": {"H": 0.033, "D": 0.023}}}, "rates": {"about": "Estimates as (kT/h) exp(−barrier/kT), with any zero-point term above, and with no entropy or tunnelling. They are for atoms that already lie as at that end, so the supply of a reactant isn't in them. A barrier under 0.15 eV has none, nor has a path with no top between its ends, or an end that is held or that lies over a dip. The isotope ratio is from the harmonic partition functions of the modes above. An error of 0.1 eV is a factor of 18 at 125 °C, and of 6 at 400 °C.", "forward at 125 °C": {"log10_per_second": {"HSE06": 6.9, "HISS": 5.3, "r²SCAN": 6.3}, "spread_in_decades": 1.6, "rate_over_that_with_D_for_every_moving_H": 2.7}, "forward at 400 °C": {"log10_per_second": {"HSE06": 9.6, "HISS": 8.6, "r²SCAN": 9.2}, "spread_in_decades": 1.0, "rate_over_that_with_D_for_every_moving_H": 1.9}, "reverse at 125 °C": {"log10_per_second": {"HSE06": -5.3, "HISS": -7.0, "r²SCAN": -4.9}, "spread_in_decades": 2.1, "rate_over_that_with_D_for_every_moving_H": 3.8}, "reverse at 400 °C": {"log10_per_second": {"HSE06": 2.4, "HISS": 1.4, "r²SCAN": 2.6}, "spread_in_decades": 1.2, "rate_over_that_with_D_for_every_moving_H": 2.4}}, "electrons_in_HSE06": {"gap of 4H-SiC, eV": 3.13, "start": {"iao_charges": {"H283": 0.2, "C163": -0.98, "Si177": 1.29, "O222": -0.9}, "localised orbitals over the valence edge of 4H-SiC": [{"eV": 3.03, "spin": "both", "filling": 0.0, "largest_shares": {"Si176": 0.14, "H283": 0.12, "C163": 0.09, "C181": 0.06}}]}, "top": {"iao_charges": {"H283": 0.35, "C163": -1.08, "Si177": 1.28, "O222": -0.82}}, "end": {"iao_charges": {"H283": 0.43, "C163": -1.06, "Si177": 1.22, "O222": -0.74}}}, "ends_in_HSE06": {"start": [{"atom": "H283", "bonds_angstrom": {"C163": 1.136, "Si176": 1.744}, "bond_angles_degrees": [104.3]}, {"atom": "C163", "bonds_angstrom": {"H283": 1.136, "Si179": 1.893, "Si177": 1.92, "Si148": 1.936}, "bond_angles_degrees": [85.4, 90.1, 109.2, 111.0, 111.5, 146.1]}, {"atom": "Si177", "bonds_angstrom": {"O222": 1.658, "C164": 1.854, "C161": 1.875, "C163": 1.92}, "bond_angles_degrees": [99.4, 108.4, 108.5, 109.1, 111.7, 118.8]}, {"atom": "O222", "bonds_angstrom": {"Si194": 1.656, "Si177": 1.658}, "bond_angles_degrees": [121.5]}], "end": [{"atom": "H283", "bonds_angstrom": {"O222": 0.978}}, {"atom": "C163", "bonds_angstrom": {"Si177": 1.858, "Si179": 1.866, "Si148": 1.919, "Si176": 1.932}, "bond_angles_degrees": [105.8, 106.3, 107.1, 109.1, 109.5, 118.4]}, {"atom": "Si177", "bonds_angstrom": {"O222": 1.822, "C161": 1.851, "C163": 1.858, "C164": 1.864}, "bond_angles_degrees": [100.5, 103.1, 111.3, 113.0, 113.5, 114.6]}, {"atom": "O222", "bonds_angstrom": {"H283": 0.978, "Si194": 1.783, "Si177": 1.822}, "bond_angles_degrees": [117.3, 118.2, 124.4]}]}, "near_atoms_in_HSE06_angstrom": {"start": {"H283": [0.13, -0.6, -0.44], "O222": [-0.63, 1.14, 0.86], "C163": [0.29, -0.05, -1.42], "Si177": [-1.01, 1.19, -0.75], "O277": [1.9, 0.51, 0.76], "Si179": [2.04, 0.43, -0.86], "Si176": [-0.05, -2.27, -0.91], "Si194": [0.86, 1.58, 1.42], "C161": [-2.7, 0.63, -1.31], "O257": [-2.8, -1.27, 0.83], "C164": [-0.6, 2.89, -1.39], "C181": [1.09, -3.12, 0.42], "C158": [-1.82, -2.37, -1.46], "O234": [1.12, 3.08, 0.84], "Si148": [0.25, -0.17, -3.35], "C165": [2.41, 2.14, -1.46], "O229": [1.12, 1.5, 2.98], "Si180": [1.12, 3.34, -0.79], "C153": [3.18, -0.91, -1.41], "C135": [0.67, 1.59, -3.89], "Si146": [-2.73, 0.62, -3.25], "Si149": [-0.61, 2.84, -3.28], "O235": [-3.1, 0.75, 3.08], "O245": [-0.85, 0.63, 4.32], "O250": [-1.56, 2.96, 3.14], "Si169": [-1.89, 4.1, -0.74], "O241": [-4.3, 1.5, 0.94], "Si218": [-2.05, 1.63, 3.93]}, "top, those over 0.1 Å from the start": {"H283": [0.0, 0.0, 0.0], "O222": [-0.5, 0.92, 0.79], "C163": [0.28, -0.18, -1.34], "Si177": [-1.03, 1.17, -0.85], "O277": [2.02, 0.51, 0.76], "Si176": [0.0, -2.08, -0.93], "Si194": [0.96, 1.55, 1.43]}, "end, those over 0.1 Å from the start": {"H283": [-1.42, 0.84, 1.51], "C163": [0.26, -0.18, -1.43], "Si177": [-0.99, 1.07, -0.88], "Si179": [1.96, 0.37, -0.88], "Si176": [0.0, -2.03, -0.93], "O235": [-2.97, 0.8, 2.95]}}, "other_routes_in_r²SCAN": ["Its top lies 0.13 eV over the given one's."], "run_times": ["r²SCAN relaxation in our DFT code (282 atoms): 48 s on 16 vCPUs (AMD EPYC).", "r²SCAN single point with a search for lower states in our DFT code, 4 runs (282 to 283 atoms): 82 to 100 s each on 16 vCPUs (AMD EPYC).", "sketches of the reaction's routes from a model of springs: 3 s on 2 vCPUs (AMD EPYC).", "searches for saddles and their ends with a learned potential, and not DFT (283 atoms): 20 s on one shared H100.", "r²SCAN single point in our DFT code, 3 runs (283 atoms): 27 to 36 s each on 16 vCPUs (AMD EPYC).", "r²SCAN relaxation of a reaction's end in our DFT code, 6 runs (283 atoms): 44 to 52 s each on 16 vCPUs (AMD EPYC).", "r²SCAN elastic band in our DFT code, 2 runs (283 atoms): 335 to 375 s each on 16 vCPUs (AMD EPYC).", "HSE06 relaxation in our DFT code (282 atoms): 221 s on 16 vCPUs (AMD EPYC).", "HSE06 single point with a search for lower states in our DFT code, 4 runs (282 to 283 atoms): 29 to 34 s each on one H200.", "HSE06 relaxation of a reaction's end in our DFT code, 2 runs (283 atoms): 227 to 238 s each on 16 vCPUs (AMD EPYC).", "HSE06 elastic band in our DFT code (283 atoms): 1,053 s on 32 vCPUs (AMD EPYC).", "HISS single point with a search for lower states in our DFT code, 2 runs (283 atoms): 53 to 60 s each on one H100.", "HISS single point with a search for lower states in our DFT code, 2 runs (282 to 283 atoms): 53 to 56 s each on one H200.", "r²SCAN displacements of hydrogen in our DFT code, 3 runs (283 atoms): 100 to 104 s each on 16 vCPUs (AMD EPYC)."]}